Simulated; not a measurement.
{"series": "A free film of cubic (fluorite, Fm-3m) CeO2 with (110) faces, 8 layers of cations thick, at its crystal's own lattice, with n × (O replaced by 2 F) on each face of the cell", "what_changes": "the number n", "about": "These values are gathered from the members' own records, and the series may have further members that aren't given here. A pair of members is compared in the methods that have both. The methods disagree on it if two put it in opposite orders, each by more than any stated margin, and it's otherwise too close to tell if one is within that margin. Signs are counted likewise. A percentage is null where the mean size is within the margin. Agreement between methods doesn't show that they're right.", "quantities": [{"quantity": "the mean surface energy of its two faces, against free HF and H2O at 0 K, in J/m²", "methods_and_checks": ["Single points, in VASP unless another code is named, on r²SCAN+rVV10 structures that the learned potential PET-MAD searched, at 0 K with static nuclei. One-shot HSE06 is HSE06's energy and levels on r²SCAN+rVV10's orbitals, without self-consistency. It hasn't been checked against measurements. A search with twice the effort, from another seed, found a lower form, by over 0.02 J/m², in 3 of 34 films with an ending or moved ions that keep their phase. The largest gain was 0.09 J/m², or 8% of their mean surface energy. The records give the forms so found, but a film with no such start may have missed as much."], "members": [{"member": "n = 1", "r²SCAN+rVV10": 0.55, "r²SCAN": 0.34, "PBEsol": 0.363, "LDA": 0.495, "one-shot HSE06": 0.272}, {"member": "n = 2", "r²SCAN+rVV10": -0.132, "r²SCAN": -0.328, "PBEsol": -0.246, "LDA": -0.181, "one-shot HSE06": -0.391}], "agreement": {"margin": 0.02, "all methods": {"on_each_member's_sign": {"agree": 2, "disagree": 0}, "on_each_pair's_order": {"agree": 1, "disagree": 0}}, "r²SCAN against r²SCAN+rVV10": {"on_each_member's_sign": {"agree": 2, "disagree": 0}, "on_each_pair's_order": {"agree": 1, "disagree": 0}, "mean_difference": -0.203, "mean_absolute_difference_as_percent_of_the_mean_size": 59.5, "mean_absolute_difference_in_changes_between_members_as_percent_of_their_mean_size": 2.1}, "PBEsol against r²SCAN+rVV10": {"on_each_member's_sign": {"agree": 2, "disagree": 0}, "on_each_pair's_order": {"agree": 1, "disagree": 0}, "mean_difference": -0.151, "mean_absolute_difference_as_percent_of_the_mean_size": 44.1, "mean_absolute_difference_in_changes_between_members_as_percent_of_their_mean_size": 10.7}, "LDA against r²SCAN+rVV10": {"on_each_member's_sign": {"agree": 2, "disagree": 0}, "on_each_pair's_order": {"agree": 1, "disagree": 0}, "mean_difference": -0.052, "mean_absolute_difference_as_percent_of_the_mean_size": 15.2, "mean_absolute_difference_in_changes_between_members_as_percent_of_their_mean_size": 0.9}, "one-shot HSE06 against r²SCAN+rVV10": {"on_each_member's_sign": {"agree": 2, "disagree": 0}, "on_each_pair's_order": {"agree": 1, "disagree": 0}, "mean_difference": -0.269, "mean_absolute_difference_as_percent_of_the_mean_size": 78.7, "mean_absolute_difference_in_changes_between_members_as_percent_of_their_mean_size": 2.8}}}, {"quantity": "the film's energy over the compound's usual crystal, against free HF and H2O at 0 K, in meV per cation", "methods_and_checks": ["Single points, in VASP unless another code is named, on r²SCAN+rVV10 structures that the learned potential PET-MAD searched, at 0 K with static nuclei. One-shot HSE06 is HSE06's energy and levels on r²SCAN+rVV10's orbitals, without self-consistency. It hasn't been checked against measurements. A search with twice the effort, from another seed, found a lower form, by over 0.02 J/m², in 3 of 34 films with an ending or moved ions that keep their phase. The largest gain was 0.09 J/m², or 8% of their mean surface energy. The records give the forms so found, but a film with no such start may have missed as much."], "members": [{"member": "n = 1", "r²SCAN+rVV10": 178.7, "r²SCAN": 110.6, "PBEsol": 118.1, "LDA": 161.0, "one-shot HSE06": 88.3}, {"member": "n = 2", "r²SCAN+rVV10": -42.9, "r²SCAN": -106.6, "PBEsol": -80.1, "LDA": -58.9, "one-shot HSE06": -127.2}], "agreement": {"margin": 3.0, "all methods": {"on_each_member's_sign": {"agree": 2, "disagree": 0}, "on_each_pair's_order": {"agree": 1, "disagree": 0}}, "r²SCAN against r²SCAN+rVV10": {"on_each_member's_sign": {"agree": 2, "disagree": 0}, "on_each_pair's_order": {"agree": 1, "disagree": 0}, "mean_difference": -65.9, "mean_absolute_difference_as_percent_of_the_mean_size": 59.5, "mean_absolute_difference_in_changes_between_members_as_percent_of_their_mean_size": 2.0}, "PBEsol against r²SCAN+rVV10": {"on_each_member's_sign": {"agree": 2, "disagree": 0}, "on_each_pair's_order": {"agree": 1, "disagree": 0}, "mean_difference": -48.9, "mean_absolute_difference_as_percent_of_the_mean_size": 44.1, "mean_absolute_difference_in_changes_between_members_as_percent_of_their_mean_size": 10.6}, "LDA against r²SCAN+rVV10": {"on_each_member's_sign": {"agree": 2, "disagree": 0}, "on_each_pair's_order": {"agree": 1, "disagree": 0}, "mean_difference": -16.8, "mean_absolute_difference_as_percent_of_the_mean_size": 15.2, "mean_absolute_difference_in_changes_between_members_as_percent_of_their_mean_size": 0.8}, "one-shot HSE06 against r²SCAN+rVV10": {"on_each_member's_sign": {"agree": 2, "disagree": 0}, "on_each_pair's_order": {"agree": 1, "disagree": 0}, "mean_difference": -87.3, "mean_absolute_difference_as_percent_of_the_mean_size": 78.8, "mean_absolute_difference_in_changes_between_members_as_percent_of_their_mean_size": 2.8}}}, {"quantity": "the film's gap, in eV", "methods_and_checks": ["Single points, in VASP unless another code is named, on r²SCAN+rVV10 structures that the learned potential PET-MAD searched, at 0 K with static nuclei. One-shot HSE06 is HSE06's energy and levels on r²SCAN+rVV10's orbitals, without self-consistency. The crystals' ionisation energies in HSE06, one-shot or self-consistent, against 9 from photoemission on oxides and GaN: 7% off on average (our mark is 10%), and 3 are too large in size; the changes between them are 71% off (mark 50%), and 24 of 27 go the right way. This missed our marks. A search with twice the effort, from another seed, found a lower form, by over 0.02 J/m², in 3 of 34 films with an ending or moved ions that keep their phase. The largest gain was 0.09 J/m², or 8% of their mean surface energy. The records give the forms so found, but a film with no such start may have missed as much. One-shot gaps are wider than self-consistent ones by 10% in TiO2, 32% in CeO2, and within 5% of them in our other compounds that had both."], "members": [{"member": "n = 1", "r²SCAN+rVV10": 2.07, "one-shot HSE06": 4.36}, {"member": "n = 2", "r²SCAN+rVV10": 2.1, "one-shot HSE06": 4.37}], "agreement": {"margin": 0.05, "one-shot HSE06 against r²SCAN+rVV10": {"on_each_member's_sign": {"agree": 2, "disagree": 0}, "on_each_pair's_order": {"agree": 0, "disagree": 0, "too_close_to_tell": 1}, "mean_difference": 2.28, "mean_absolute_difference_as_percent_of_the_mean_size": 109.4, "mean_absolute_difference_in_changes_between_members_as_percent_of_their_mean_size": null}}}, {"quantity": "the crystal's ionisation energy through the film's faces, as their mean, in eV", "methods_and_checks": ["Single points, in VASP unless another code is named, on r²SCAN+rVV10 structures that the learned potential PET-MAD searched, at 0 K with static nuclei. One-shot HSE06 is HSE06's energy and levels on r²SCAN+rVV10's orbitals, without self-consistency. The crystals' ionisation energies in HSE06, one-shot or self-consistent, against 9 from photoemission on oxides and GaN: 7% off on average (our mark is 10%), and 3 are too large in size; the changes between them are 71% off (mark 50%), and 24 of 27 go the right way. This missed our marks. A search with twice the effort, from another seed, found a lower form, by over 0.02 J/m², in 3 of 34 films with an ending or moved ions that keep their phase. The largest gain was 0.09 J/m², or 8% of their mean surface energy. The records give the forms so found, but a film with no such start may have missed as much. One-shot gaps are wider than self-consistent ones by 10% in TiO2, 32% in CeO2, and within 5% of them in our other compounds that had both."], "members": [{"member": "n = 1", "r²SCAN+rVV10": 7.84, "one-shot HSE06": 8.37}, {"member": "n = 2", "r²SCAN+rVV10": 9.45, "one-shot HSE06": 9.98}], "agreement": {"margin": 0.05, "one-shot HSE06 against r²SCAN+rVV10": {"on_each_member's_sign": {"agree": 2, "disagree": 0}, "on_each_pair's_order": {"agree": 1, "disagree": 0}, "mean_difference": 0.53, "mean_absolute_difference_as_percent_of_the_mean_size": 6.1, "mean_absolute_difference_in_changes_between_members_as_percent_of_their_mean_size": 0.0}}}, {"quantity": "the energy of the change from the bare film, against free HF and H2O at 0 K, in eV for each (O replaced by 2 F)", "methods_and_checks": ["Single points, in VASP unless another code is named, on r²SCAN+rVV10 structures that the learned potential PET-MAD searched, at 0 K with static nuclei. One-shot HSE06 is HSE06's energy and levels on r²SCAN+rVV10's orbitals, without self-consistency. It hasn't been checked against measurements. A search with twice the effort, from another seed, found a lower form, by over 0.02 J/m², in 3 of 34 films with an ending or moved ions that keep their phase. The largest gain was 0.09 J/m², or 8% of their mean surface energy. The records give the forms so found, but a film with no such start may have missed as much."], "members": [{"member": "n = 1", "r²SCAN+rVV10": -2.3, "r²SCAN": -2.279, "PBEsol": -2.056, "LDA": -2.198, "one-shot HSE06": -2.315}, {"member": "n = 2", "r²SCAN+rVV10": -2.036, "r²SCAN": -2.008, "PBEsol": -1.821, "LDA": -1.979, "one-shot HSE06": -2.02}], "agreement": {"margin": 0.03, "all methods": {"on_each_member's_sign": {"agree": 2, "disagree": 0}, "on_each_pair's_order": {"agree": 1, "disagree": 0}}, "r²SCAN against r²SCAN+rVV10": {"on_each_member's_sign": {"agree": 2, "disagree": 0}, "on_each_pair's_order": {"agree": 1, "disagree": 0}, "mean_difference": 0.0245, "mean_absolute_difference_as_percent_of_the_mean_size": 1.1, "mean_absolute_difference_in_changes_between_members_as_percent_of_their_mean_size": 2.7}, "PBEsol against r²SCAN+rVV10": {"on_each_member's_sign": {"agree": 2, "disagree": 0}, "on_each_pair's_order": {"agree": 1, "disagree": 0}, "mean_difference": 0.229, "mean_absolute_difference_as_percent_of_the_mean_size": 10.6, "mean_absolute_difference_in_changes_between_members_as_percent_of_their_mean_size": 11.0}, "LDA against r²SCAN+rVV10": {"on_each_member's_sign": {"agree": 2, "disagree": 0}, "on_each_pair's_order": {"agree": 1, "disagree": 0}, "mean_difference": 0.0795, "mean_absolute_difference_as_percent_of_the_mean_size": 3.7, "mean_absolute_difference_in_changes_between_members_as_percent_of_their_mean_size": 17.0}, "one-shot HSE06 against r²SCAN+rVV10": {"on_each_member's_sign": {"agree": 2, "disagree": 0}, "on_each_pair's_order": {"agree": 1, "disagree": 0}, "mean_difference": 0.0005, "mean_absolute_difference_as_percent_of_the_mean_size": 0.7, "mean_absolute_difference_in_changes_between_members_as_percent_of_their_mean_size": 11.7}}}, {"quantity": "the mean surface stress, in N/m", "methods_and_checks": ["Single points, in VASP unless another code is named, on r²SCAN+rVV10 structures that the learned potential PET-MAD searched, at 0 K with static nuclei. One-shot HSE06 is HSE06's energy and levels on r²SCAN+rVV10's orbitals, without self-consistency. It hasn't been checked against measurements. A search with twice the effort, from another seed, found a lower form, by over 0.02 J/m², in 3 of 34 films with an ending or moved ions that keep their phase. The largest gain was 0.09 J/m², or 8% of their mean surface energy. The records give the forms so found, but a film with no such start may have missed as much."], "members": [{"member": "n = 1", "r²SCAN+rVV10": 0.68}, {"member": "n = 2", "r²SCAN+rVV10": -0.44}]}]}